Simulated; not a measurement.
{"title": "H₂O breaking the Si–N back bond (to *N) of (*N)₂(*NH)Si(OH), with a second H₂O as the proton's relay, on β-Si₃N₄(0001) with 6.0 NH₂ and 6.0 NH per nm²", "sort": "cleavage of a back bond", "process": "chemical etching, by neutral molecules or atoms in a vacuum, with no ions, light or solvent", "equation": "(*N)₂(*NH)Si(OH) + H₂O(g) + H₂O(g) → (*N)(*NH)Si(OH)₂ + *NH + H₂O(g)", "notation": "A star marks an atom that is bound to the rest of the solid, a dot a dangling bond, and (g) one molecule or atom in the gas.", "surface": "β-Si₃N₄(0001) with 6.0 NH₂ and 6.0 NH per nm². On the reacting Si atom, OH took the place of NH₂.", "molecules": ["H₂O, water"], "series": [{"series": "A molecule breaks one of a surface atom's bonds (the etchant: H₂O; the surface: β-Si₃N₄(0001) with 6.0 NH₂ and 6.0 NH per nm²; the site: 1; the bond: to *N (a back bond); the atom's end groups: (OH); the atom's bonds to the solid: 3)", "what_changes": "the proton's relay", "here": "H₂O"}, {"series": "A molecule breaks one of a surface atom's bonds (the etchant: H₂O; the proton's relay: H₂O; the surface: β-Si₃N₄(0001) with 6.0 NH₂ and 6.0 NH per nm²; the site: 1; the atom's end groups: (OH); the atom's bonds to the solid: 3; the kind of bond: one to the solid)", "what_changes": "the bond", "here": "to *N (a back bond)"}, {"series": "A molecule breaks one of a surface atom's bonds (the etchant: H₂O; the proton's relay: H₂O; the atom's end groups: (OH); the atom's bonds to the solid: 3; the kind of bond: one to the solid)", "what_changes": "the surface and its site, and where an atom has unlike bonds the one that breaks", "here": "β-Si₃N₄(0001) with 6.0 NH₂ and 6.0 NH per nm²; site 1; (*N)₂(*NH)Si(OH); bond to *N (a back bond)"}, {"series": "A molecule breaks one of a surface atom's bonds (the etchant: H₂O; the proton's relay: H₂O; the surface: β-Si₃N₄(0001) with 6.0 NH₂ and 6.0 NH per nm²; the site: 1; the atom's end groups at first: (OH); the kind of bond: one to the solid; the earlier steps' gas: H₂O)", "what_changes": "the number of earlier steps on that atom, and where an atom has unlike bonds the one that breaks", "here": "0, (*N)₂(*NH)Si(OH), bond to *N (a back bond)"}], "method": {"slab": "The slab was cut from the bulk crystal, with five atomic planes. Its lowest layers are held at the bulk's places, and their cut bonds are capped with H. Its top was annealed with the learned potential PET-MAD-S 1.6, and r²SCAN+rVV10 then chose among several forms. For this record DFT relaxed all but the 60 held atoms of the slab's 158 (Si₄₅N₆₈H₄₄O), in a periodic cell of 13.16 by 13.16 Å at 120° (1.50 nm²) that is 25 Å high. The cell's sides and the held atoms' places were set beforehand, with our DFT code, another plane-wave PAW code.", "dft": "Plane-wave PAW DFT in VASP 6.6.1, with a cutoff of 500 eV, the Γ point alone, Gaussian smearing of 0.01 eV and a dipole correction. Each gas is one molecule in a box, at the same cutoff. The PAW datasets are VASP's H_GW, N_GW_new, O_GW_new and Si, whose projectors are applied in real space on slabs. Structures were converged on r²SCAN+rVV10's own forces, to 0.03 eV/Å unless a doubt says otherwise, by our optimiser, in which a learned potential only chooses the next point. A few later relaxations took BFGS steps instead. Each energy is then a single point from a fresh start, with its total moment held at a whole number. Where a closed shell on a slab had orbitals that polarise easily, or a narrow gap, a start with opposed moments was tried too, and a triplet if that won, if the gap was narrow or, in r²SCAN+rVV10, if one atom had filled and empty levels close together. A molecule with a small gap was tried at other total moments. Other methods began from r²SCAN+rVV10's moments, and on a slab kept an open shell's total. The lowest state is given, and that search can miss a lower one. The values in HSE06-D3(BJ), rev-vdW-DF2 and RPBE are such single points on r²SCAN+rVV10's structures, and not those methods' own minima or saddles. RPBE has no dispersion term, so can put a state that dispersion binds, as it does a large adsorbed molecule, far too high. Short launches in RPBE start each run, seed its spins, and print the charges of r²SCAN+rVV10's orbitals, which they then hold still. Their energies and forces, of which VASP can warn, aren't used. HSE06's exact exchange is on VASP's coarser grid (PRECFOCK = Fast), which by an estimate puts about 1% of such cases off by 0.02 to 0.05 eV, or over 10% of a small value.", "search": "Paths were searched with the potential PET-MAD (PET-MAD-S 1.6, learned from r²SCAN without spin), with D3(BJ) added. From 2 choices of reacting atoms it relaxed 173 poses with the bonds half made, tried to climb from 28 of them to saddles, and drove the bonds from 16 other starts, and found 20 paths, repeats included. 7 of the lowest paths were then tried in DFT. The record gives one that runs downhill from the gas if there is one, and otherwise the lowest, preferring those without side reactions. Each saddle has a negative curvature in DFT, and was followed down on both sides. A lower path, or another reaction altogether, may exist. Any barrier between the gas and the path's start wasn't searched for in DFT. Beside those counts, a second search from 36 new starts, with another learned potential, offered DFT two further paths. The lowest product was also sought by a second search, from new starts. Adsorbed forms were then sought again, by 236 relaxations on PET-MAD, this time also keeping those in which a proton passes to a base. DFT relaxed none of the new forms.", "clusters": "A value “on a cluster” is the slab's in HSE06-D3(BJ), plus the named method's less HSE06-D3(BJ)'s on H15N3O3Si3, which is cut from each structure around the reacting atoms, with H on its 9 cut bonds. A gas is its own cluster. Those runs are PySCF's, all-electron and scalar-relativistic (X2C), with density fitting and no counterpoise correction. The functionals are in x2c-TZVPPall with added diffuse functions, and the VV10 and rVV10 terms are evaluated on densities that were converged without them. CCSD(T) is on restricted Hartree–Fock orbitals in x2c-TZVPPall, with a frozen core, and without the empty natural orbitals that MP2 and HSE06 hardly fill. MP2 adds those orbitals and the step to x2c-QZVPPall with diffuse functions, without extrapolating. Whatever the cluster leaves out, such as most of a molecule's binding by dispersion, stays the hybrid's. As a test of the cut, the change from r²SCAN+rVV10 to HSE06-D3(BJ) in the barrier differs by 0.01 eV between cluster and slab, or 1% of that value. In six steps of deposition, ωB97M-V's values on a cluster lay a mean 0.07 eV (6%) from its values on the whole slab in our DFT code, mostly binding more, and 0.19 eV (25%) for one adsorption.", "zero_point_terms": "They are harmonic, from the vibrations of 15 atoms at and around the reacting bonds, with all the others held. DFT's are from central differences of 0.03 Å, which soften the turning of an X–H, so that a free H₂'s or HF's reads up to about 200i cm⁻¹. "}, "known_errors": ["Where 17 saddles from the same search were set against experiments, mostly for small molecules on silicon and metals, r²SCAN+rVV10's energy from the gas was off by 0.38 eV on average (70% of their mean size), and too low in 16. Against seven measured activation energies of eliminations from silanes, halodisilanes and germanes in the gas, r²SCAN+rVV10 with zero-point terms was off by 0.18 eV on average (8%), and missed our mark on the changes between like reactions (0.28 eV off, or about 100% of their mean size). On those molecules ωB97M-V (7%) and CCSD(T) (5%) met our marks. The highest step of one atom's removal didn't predict the measured activation energies of eight whole etches of Si and SiO₂, and missed our mark. Three of those, all by halogens or their atoms, had a stage for which no path to a stable product was found, and the other five were off by 0.8 eV on average (about 80%). These checks, and any counts of repeated searches, are from calculations in our DFT code, another code. The quickest 26 of 28 steps that were searched afresh in both codes had the same sort of outcome, though in one a search found only a part of the path. Their r²SCAN+rVV10 barriers and other energies differed by a mean 0.018 eV (under 2%), and by at most 0.05 eV but for two reaction energies (0.13 and 0.28 eV), whose searches probably found different products. The other 2 weren't compared.", "In a random 44 steps with a whole barrier, a harder search from another seed moved that by a mean 0.04 eV (3%), and lowered no highest saddle by over 0.05 eV, but in two it found only a barrier 0.3 or 0.5 eV (5 or 48%) higher. Of eight with a partial or stray path, it lowered one by 1.05 eV (75% of those barriers' mean). Of 11 with no barrier, it gave a saddle in one. ", "Energies are electronic ones, extrapolated to no smearing, with no zero-point, thermal or entropy terms and no spin–orbit coupling. They hold for this slab and coverage, and the slab's size wasn't varied for this case.", "A lower adsorbed form may still lie nearby. "], "doubts": ["The crystal's own narrow channels run straight through the slab, to its held back.", "Some of these results are doubtful; see the notes after them."], "reacting_bonds": {"mechanism_searched": "The reacting Si atom gains OH, and the N atom from which it parts gains H. The proton goes by way of a second H₂O, which takes it and gives up one of its own.", "site_and_mechanism": "by a relay", "bonds_to_form": ["Si85–O159", "O162–H160", "N94–H163"], "bonds_to_break": ["O159–H160", "O162–H163", "Si85–N94"]}, "outcome": "Two saddles were found on the path.", "values": [{"quantity": "barrier", "definition": "The energy of saddle 2 less that of the adsorbed complex. It's the path's largest rise from a minimum to a later saddle. The path itself starts 0.12 eV above the latter, and no barrier between those two was calculated.", "eV": {"r²SCAN+rVV10": 2.06, "CCSD(T) on a cluster": 2.18, "HSE06-D3(BJ)": 2.18, "rev-vdW-DF2": 2.01, "RPBE": 2.42, "ωB97M-V on a cluster": 2.12}, "agreement": "The slab's 3 methods with dispersion span 0.17 eV, or 8% of r²SCAN+rVV10's value.", "zero_point_term_to_add_eV": {"r²SCAN+rVV10": 0.02}}, {"quantity": "saddle's energy from the gas", "definition": "The energy of saddle 2 less that of the reactants apart. It's negative where the saddle lies below the gas's level.", "eV": {"r²SCAN+rVV10": 0.95, "CCSD(T) on a cluster": 1.22, "HSE06-D3(BJ)": 1.16, "rev-vdW-DF2": 0.99, "RPBE": 1.98, "ωB97M-V on a cluster": 1.12}, "agreement": "The slab's 3 methods with dispersion agree on the sign, and span 0.21 eV, or 22% of r²SCAN+rVV10's value. RPBE, without dispersion, has the same sign as r²SCAN+rVV10.", "zero_point_term_to_add_eV": {"r²SCAN+rVV10": 0.22}}, {"quantity": "reverse barrier", "definition": "The energy of saddle 2 less that of the path's end. It's the largest such rise on the way back from the path's end.", "eV": {"r²SCAN+rVV10": 0.43, "CCSD(T) on a cluster": 0.52, "HSE06-D3(BJ)": 0.47, "rev-vdW-DF2": 0.27, "RPBE": 0.25, "ωB97M-V on a cluster": 0.49}, "agreement": "The slab's 3 methods with dispersion span 0.20 eV, or 47% of r²SCAN+rVV10's value.", "zero_point_term_to_add_eV": {"r²SCAN+rVV10": 0.04}}, {"quantity": "largest rise", "definition": "Each method's own largest rise from one state to a later one, between the reactants and the products, among the states that it calculated. In r²SCAN+rVV10 it's from the adsorbed complex to saddle 2.", "eV": {"r²SCAN+rVV10": 2.06, "CCSD(T) on a cluster": 2.18, "HSE06-D3(BJ)": 2.18, "rev-vdW-DF2": 2.05, "RPBE": 2.42, "ωB97M-V on a cluster": 2.12}, "agreement": "The slab's 3 methods with dispersion span 0.13 eV, or 6% of r²SCAN+rVV10's value.", "zero_point_term_to_add_eV": {"r²SCAN+rVV10": 0.02}}, {"quantity": "adsorption energy", "definition": "The energy of the adsorbed complex less that of the reactants apart. It's negative where the gas binds, before it reacts. Only places near the reacting sites were searched.", "eV": {"r²SCAN+rVV10": -1.11, "CCSD(T) on a cluster": -0.96, "HSE06-D3(BJ)": -1.02, "rev-vdW-DF2": -1.01, "RPBE": -0.43, "ωB97M-V on a cluster": -1.0}, "agreement": "The slab's 3 methods with dispersion agree on the sign, and span 0.10 eV, or 9% of r²SCAN+rVV10's value. RPBE, without dispersion, has the same sign as r²SCAN+rVV10.", "zero_point_term_to_add_eV": {"r²SCAN+rVV10": 0.2}}, {"quantity": "reaction energy", "definition": "The energy of the products apart less that of the reactants apart. It's negative where the step releases energy. The surface after was relaxed from this path's end, and may not be in its lowest form.", "eV": {"r²SCAN+rVV10": 0.88, "CCSD(T) on a cluster": 1.02, "HSE06-D3(BJ)": 1.0, "rev-vdW-DF2": 1.03, "RPBE": 1.79, "ωB97M-V on a cluster": 0.96}, "agreement": "The slab's 3 methods with dispersion agree on the sign, and span 0.15 eV, or 17% of r²SCAN+rVV10's value. RPBE, without dispersion, has the same sign as r²SCAN+rVV10.", "zero_point_term_to_add_eV": {"r²SCAN+rVV10": 0.12}}, {"quantity": "reaction energy to the lowest product found", "definition": "The same equation's energy, to the lowest product of a separate search over sites and conformers, which a learned potential proposed and DFT relaxed. No path to that product was calculated. This case's series take this value. Its route or site: by a relay.", "eV": {"r²SCAN+rVV10": 0.03, "HSE06-D3(BJ)": 0.2, "rev-vdW-DF2": 0.14, "RPBE": 0.53}, "agreement": "The slab's 3 methods with dispersion agree on the sign, and span 0.17 eV."}, {"quantity": "reaction energy before anything leaves", "definition": "The energy of the path's end less that of the reactants apart. In r²SCAN+rVV10 the path's end lies 0.17 eV above the lowest adsorbed product found.", "eV": {"r²SCAN+rVV10": 0.53, "CCSD(T) on a cluster": 0.71, "HSE06-D3(BJ)": 0.69, "rev-vdW-DF2": 0.72, "RPBE": 1.74, "ωB97M-V on a cluster": 0.64}, "agreement": "The slab's 3 methods with dispersion agree on the sign, and span 0.19 eV, or 36% of r²SCAN+rVV10's value. RPBE, without dispersion, has the same sign as r²SCAN+rVV10.", "zero_point_term_to_add_eV": {"r²SCAN+rVV10": 0.18}}, {"quantity": "desorption energy of what leaves", "definition": "The energy of the products apart less that of the path's end. It includes the surface's relaxation afterwards, and no barrier to it was searched for. In r²SCAN+rVV10 its surface after the step lies 0.85 eV above the lowest product found, so a better way to the gas may need up to that much less. In r²SCAN+rVV10 the path's end lies 0.17 eV above the lowest adsorbed product found.", "eV": {"r²SCAN+rVV10": 0.35, "CCSD(T) on a cluster": 0.31, "HSE06-D3(BJ)": 0.31, "rev-vdW-DF2": 0.31, "RPBE": 0.05, "ωB97M-V on a cluster": 0.32}, "agreement": "The slab's 3 methods with dispersion agree on the sign, and span 0.04 eV, or 11% of r²SCAN+rVV10's value. RPBE, without dispersion, has the same sign as r²SCAN+rVV10.", "zero_point_term_to_add_eV": {"r²SCAN+rVV10": -0.06}}, {"quantity": "reaction energy to the lowest adsorbed product found", "definition": "The energy of a lower form of the path's end less that of the reactants apart. DFT had met it in this case's searches, and relaxed it again, but no path to it is given. The atoms that are to leave lie up to 3.6 Å from their places at the path's end, and the others up to 2.6 Å. No bond's length differs by over 15%. This adsorbed product's surface isn't in the lowest product's form, on which a lower adsorbed state probably exists.", "eV": {"r²SCAN+rVV10": 0.36, "HSE06-D3(BJ)": 0.52, "rev-vdW-DF2": 0.56, "RPBE": 1.58}, "agreement": "The slab's 3 methods with dispersion agree on the sign, and span 0.20 eV, or 56% of r²SCAN+rVV10's value. RPBE, without dispersion, has the same sign as r²SCAN+rVV10.", "zero_point_term_to_add_eV": {"r²SCAN+rVV10": 0.2}}, {"quantity": "desorption energy from the lowest adsorbed product found", "definition": "The energy of the products apart less that of this adsorbed product. It includes the surface's relaxation afterwards, and no barrier to it was searched for. It ends at the path's own surface after the step. In r²SCAN+rVV10 its surface after the step lies 0.85 eV above the lowest product found, so a better way to the gas may need up to that much less.", "eV": {"r²SCAN+rVV10": 0.52, "HSE06-D3(BJ)": 0.48, "rev-vdW-DF2": 0.48, "RPBE": 0.21}, "agreement": "The slab's 3 methods with dispersion agree on the sign, and span 0.04 eV, or 8% of r²SCAN+rVV10's value. RPBE, without dispersion, has the same sign as r²SCAN+rVV10.", "zero_point_term_to_add_eV": {"r²SCAN+rVV10": -0.08}}], "rate_constants": {"about": "log₁₀ of rates in s⁻¹ over one saddle at one site, by harmonic transition-state theory. Each takes its method's energies, and r²SCAN+rVV10's quantum vibrations of the atoms that the zero-point terms cover, with those under 50 cm⁻¹ raised to that. The spread is that of the methods with dispersion. It isn't the whole error, since tunnelling, other paths, anharmonic motion and the other atoms' entropy are left out. None is given where a barrier is too low for the theory, or from a molecule that the method binds by under 3kT. They haven't been checked against measurements, and aren't rates of growth or etching.", "tables": [{"of": "From the adsorbed complex over saddle 2. The molecule can desorb instead, so this doesn't rank gases by how readily they react.", "rates": [{"celsius": 25, "log10_per_second": {"r²SCAN+rVV10": -23.3, "CCSD(T) on a cluster": -25.4, "HSE06-D3(BJ)": -25.4, "rev-vdW-DF2": -22.5, "RPBE": -29.4, "ωB97M-V on a cluster": -24.4}, "spread_in_decades": 2.9}, {"celsius": 250, "log10_per_second": {"r²SCAN+rVV10": -8.4, "CCSD(T) on a cluster": -9.6, "HSE06-D3(BJ)": -9.6, "rev-vdW-DF2": -7.9, "RPBE": -11.8, "ωB97M-V on a cluster": -9.0}, "spread_in_decades": 1.7}, {"celsius": 600, "log10_per_second": {"r²SCAN+rVV10": -0.4, "CCSD(T) on a cluster": -1.1, "HSE06-D3(BJ)": -1.1, "rev-vdW-DF2": -0.1, "RPBE": -2.5, "ωB97M-V on a cluster": -0.8}, "spread_in_decades": 1.0}]}, {"of": "Backwards from the path's end over saddle 2. The molecule can desorb instead, so this doesn't rank gases by how readily they react.", "rates": [{"celsius": 25, "log10_per_second": {"r²SCAN+rVV10": 3.8, "CCSD(T) on a cluster": 2.3, "HSE06-D3(BJ)": 3.0, "rev-vdW-DF2": 6.5, "RPBE": null, "ωB97M-V on a cluster": 2.8}, "spread_in_decades": 4.2}, {"celsius": 250, "log10_per_second": {"r²SCAN+rVV10": 6.9, "CCSD(T) on a cluster": 6.1, "HSE06-D3(BJ)": 6.5, "rev-vdW-DF2": 8.4, "RPBE": null, "ωB97M-V on a cluster": 6.3}, "spread_in_decades": 2.3}, {"celsius": 600, "log10_per_second": {"r²SCAN+rVV10": 8.5, "CCSD(T) on a cluster": 8.0, "HSE06-D3(BJ)": 8.3, "rev-vdW-DF2": 9.5, "RPBE": null, "ωB97M-V on a cluster": 8.2}, "spread_in_decades": 1.5}]}]}, "states": {"about": "All of these are r²SCAN+rVV10's, unless a key names another method. An atom's number is its place in the cell, and a bonded neighbour is any atom within about 1.3 times the sum of the covalent radii, which at a saddle can be a mere contact. Energies count from the surface before the step, with any arriving gas far away. An imaginary wavenumber is from DFT's curvature along a direction that the optimiser's model gave, so its size is roughly a lower limit. Stiff vibrations are the harmonic ones above 1300 cm⁻¹, of the atoms around the reacting bonds alone. A slab's gap and edges are those of the whole thin slab at its k-points, surface states and underside included, so they aren't the material's own. Where a molecule has no bound empty level, its LUMO is a state of its box. The dipole is the whole cell's, and is positive where its positive end is on top. Bader's charges are from VASP's smooth valence density, in basins that critic2 found, and in tests lay up to 0.23 e from those of our DFT code (about 6% of Si's, and 10% of H's). ", "in_order": [{"state": "the surface before the step", "is": "a minimum", "lengths_Å": {"Si85–N94": 1.72}, "stiff_vibrations_per_cm": [3390, 3432], "bonded_neighbours_Å": {"Si85": "O157 1.64, N99 1.71, N94 1.72, N79 1.74", "N94": "Si85 1.72, Si88 1.72, Si91 1.73"}, "bader_charges_e": {"Si85": 3.13, "N94": -2.32}, "gap_eV": {"r²SCAN+rVV10": 3.91, "HSE06-D3(BJ)": 4.39}, "band_edges_from_the_vacuum_eV": {"r²SCAN+rVV10": {"highest_filled": -4.49, "lowest_empty": -0.58}, "HSE06-D3(BJ)": {"highest_filled": -5.08, "lowest_empty": -0.69}}, "dipole_e_Å": 0.55}, {"state": "the first arriving gas", "is": "a molecule of H₂O", "lengths_Å": {"O159–H160": 0.96}, "stiff_vibrations_per_cm": [1629, 3778, 3882], "bonded_neighbours_Å": {"O159": "H160 0.96, H161 0.96", "H160": "O159 0.96"}, "bader_charges_e": {"O159": -1.25, "H160": 0.62}, "homo_lumo_gap_eV": {"r²SCAN+rVV10": 7.19, "HSE06-D3(BJ)": 7.95}}, {"state": "the second arriving gas", "is": "a molecule of H₂O", "lengths_Å": {"O162–H163": 0.96}, "stiff_vibrations_per_cm": [1629, 3778, 3882], "bonded_neighbours_Å": {"O162": "H163 0.96, H164 0.96", "H163": "O162 0.96"}, "bader_charges_e": {"O162": -1.25, "H163": 0.62}, "homo_lumo_gap_eV": {"r²SCAN+rVV10": 7.19, "HSE06-D3(BJ)": 7.95}}, {"state": "the adsorbed complex", "is": "a minimum off the path, the lowest that was found with the gas whole, which may lie at another site", "energy_eV": -1.11, "lengths_Å": {"O162–H160": 1.75, "O159–H160": 0.99, "O162–H163": 0.98, "H163–O157": 1.84, "H164–N148": 2.11}, "stiff_vibrations_per_cm": [1659, 1679, 3273, 3298, 3435, 3479, 3556, 3847], "bonded_neighbours_Å": {"N148": "H154 1.02, H151 1.02, Si91 1.74", "O157": "H158 0.99, Si85 1.65", "O159": "H161 0.96, H160 0.99", "H160": "O159 0.99", "O162": "H164 0.98, H163 0.98", "H163": "O162 0.98", "H164": "O162 0.98"}, "bader_charges_e": {"N148": -1.68, "O157": -1.5, "O159": -1.33, "H160": 0.67, "O162": -1.31, "H163": 0.66, "H164": 0.62, "sum over the atoms from the gas": -0.04}, "gap_eV": {"r²SCAN+rVV10": 4.01, "HSE06-D3(BJ)": 4.5}, "dipole_e_Å": 0.39}, {"state": "the path's start", "is": "a minimum", "energy_eV": -0.99, "lengths_Å": {"Si85–O159": 3.7, "O162–H160": 2.46, "N94–H163": 2.1, "O159–H160": 0.96, "O162–H163": 0.98, "Si85–N94": 1.73}}, {"state": "saddle 1", "is": "a saddle", "energy_eV": 0.86, "lengths_Å": {"Si85–O159": 2.21, "O162–H160": 1.08, "N94–H163": 1.04, "O159–H160": 1.41, "O162–H163": 1.97, "Si85–N94": 1.85}, "angles_deg": {"H160–O159–Si85": 114, "N94–Si85–O159": 84, "O159–H160–O162": 167, "H163–O162–H160": 65, "O162–H163–N94": 172, "Si85–N94–H163": 97}, "stiff_vibrations_per_cm": [1658, 1962, 3112, 3201, 3466, 3790, 3831], "bonded_neighbours_Å": {"Si85": "O157 1.65, O159 2.21, N99 1.69, N79 1.83, N94 1.85", "O159": "H161 0.96, Si85 2.21", "H160": "O162 1.08", "O162": "H164 0.96, H160 1.08", "H163": "N94 1.04"}, "bader_charges_e": {"Si85": 3.11, "N94": -2.08, "O159": -1.34, "H160": 0.65, "O162": -1.34, "H163": 0.51}, "gap_eV": {"r²SCAN+rVV10": 4.08, "HSE06-D3(BJ)": 4.59}, "dipole_e_Å": 0.32}, {"state": "intermediate 1", "is": "a minimum", "energy_eV": 0.84, "lengths_Å": {"Si85–O159": 1.95, "O162–H160": 1.02, "N94–H163": 1.03, "O159–H160": 1.57, "O162–H163": 2.07, "Si85–N94": 1.86}}, {"state": "saddle 2", "is": "a saddle", "energy_eV": 0.95, "lengths_Å": {"Si85–O159": 1.8, "O162–H160": 0.98, "N94–H163": 1.04, "O159–H160": 1.96, "O162–H163": 1.97, "Si85–N94": 1.91}, "angles_deg": {"H160–O159–Si85": 101, "N94–Si85–O159": 110, "O159–H160–O162": 146, "H163–O162–H160": 80, "O162–H163–N94": 161, "Si85–N94–H163": 98}, "stiff_vibrations_per_cm": [1675, 3181, 3483, 3512, 3606, 3722, 3773], "bonded_neighbours_Å": {"Si85": "N99 1.74, N79 1.82, N94 1.91, O157 1.77, O159 1.80", "O159": "H161 0.96, Si85 1.80", "H160": "O162 0.98", "O162": "H164 0.97, H160 0.98", "H163": "N94 1.04"}, "bader_charges_e": {"Si85": 3.13, "N94": -2.04, "O159": -1.42, "H160": 0.65, "O162": -1.3, "H163": 0.48}, "gap_eV": {"r²SCAN+rVV10": 3.83, "HSE06-D3(BJ)": 4.35}, "dipole_e_Å": 0.47}, {"state": "the path's end", "is": "a minimum", "energy_eV": 0.53, "lengths_Å": {"Si85–O159": 1.63, "O162–H160": 0.96, "N94–H163": 1.0, "O159–H160": 5.16, "O162–H163": 2.52, "Si85–N94": 3.01}, "stiff_vibrations_per_cm": [1652, 3406, 3446, 3589, 3645, 3779, 3841], "bonded_neighbours_Å": {"Si85": "O159 1.63, O157 1.70, N99 1.69, N79 1.73", "O159": "H161 0.98, Si85 1.63", "H160": "O162 0.96", "O162": "H160 0.96, H164 0.97", "H163": "N94 1.00"}, "bader_charges_e": {"Si85": 3.15, "N94": -2.0, "O159": -1.51, "H160": 0.62, "O162": -1.28, "H163": 0.46}, "gap_eV": {"r²SCAN+rVV10": 3.61, "HSE06-D3(BJ)": 4.05}, "dipole_e_Å": 0.8}, {"state": "the surface after the step", "is": "a minimum", "lengths_Å": {"Si85–O159": 1.63, "N94–H163": 1.01, "Si85–N94": 3.06}, "stiff_vibrations_per_cm": [3415, 3466, 3522, 3816], "bonded_neighbours_Å": {"Si85": "O159 1.63, O157 1.68, N99 1.69, N79 1.73", "O159": "H161 0.98, Si85 1.63", "H163": "N94 1.01"}, "bader_charges_e": {"Si85": 3.15, "N94": -2.02, "O159": -1.54, "H163": 0.48}, "gap_eV": {"r²SCAN+rVV10": 3.68, "HSE06-D3(BJ)": 4.12}, "band_edges_from_the_vacuum_eV": {"r²SCAN+rVV10": {"highest_filled": -4.24, "lowest_empty": -0.56}, "HSE06-D3(BJ)": {"highest_filled": -4.86, "lowest_empty": -0.74}}, "dipole_e_Å": 0.76}, {"state": "the leaving gas", "is": "a molecule of H₂O", "lengths_Å": {"O162–H160": 0.96}, "stiff_vibrations_per_cm": [1637, 3787, 3889], "bonded_neighbours_Å": {"H160": "O162 0.96", "O162": "H164 0.96, H160 0.96"}, "bader_charges_e": {"H160": 0.62, "O162": -1.25}, "homo_lumo_gap_eV": {"r²SCAN+rVV10": 7.18, "HSE06-D3(BJ)": 7.96}}]}, "structures": {"about": "Positions in Å of the reacting groups and the atoms that hold them, with the vacuum along +z. The minima and saddles are r²SCAN+rVV10's. The slab is periodic in its plane, so two bonded atoms may be printed a cell apart."}, "notes_on_the_results": {"doubts": ["Another proposed path, which might be lower, came to nothing in DFT. The path has a hump, at which no saddle was found."]}, "run_times": ["relaxations with the learned potential PET-MAD and D3(BJ) (158 atoms): 111 s on 8 vCPUs (AMD EPYC).", "search for the lowest product with the learned potential PET-MAD and D3(BJ), 2 runs (161 to 164 atoms): 468 to 747 s each on 16 vCPUs (AMD EPYC, Intel Xeon).", "search for the step's paths with the learned potential PET-MAD and D3(BJ) (164 atoms): 13,675 s on 16 vCPUs (AMD EPYC).", "starts for a second search with the learned potential PET-MAD and D3(BJ) (164 atoms): 491 s on 8 vCPUs (AMD EPYC).", "searches for saddles and their ends with a learned potential, and not DFT (164 atoms): 298 s on one shared H100.", "single points on a second search's paths with the learned potential PET-MAD and D3(BJ) (164 atoms): 334 s on 4 vCPUs (AMD EPYC).", "first guesses at the step's saddles with the learned potential PET-MAD and D3(BJ) (161 atoms): 369 s on 16 vCPUs (Intel Xeon).", "relaxations with a learned potential, and not DFT (161 atoms): 69 s on one shared H100.", "checks of the proposed structures with the learned potential PET-MAD and D3(BJ) (161 atoms): 48 s on 8 vCPUs (Intel Xeon).", "search for adsorbed complexes with the learned potential PET-MAD and D3(BJ), 2 runs (164 atoms): 912 to 950 s each on 16 vCPUs (Intel Xeon).", "single points of a molecule or a capped cluster in HSE06-D3(BJ), ωB97M-V, r²SCAN+rVV10, in a triple-zeta basis, in PySCF, 8 runs (3 to 24 atoms): 11 to 231 s each on 8 vCPUs (AMD EPYC, Intel Xeon).", "CCSD(T) of a molecule or a capped cluster in a triple-zeta basis, with MP2 in a quadruple-zeta one, in PySCF, 6 runs (18 to 24 atoms): 212 to 1,530 s each on 16 vCPUs (AMD EPYC, Intel Xeon).", "CCSD(T) of a molecule or a capped cluster in a triple-zeta basis, with MP2 in a quadruple-zeta one, in PySCF, 2 runs (3 atoms): 6 s each on 8 vCPUs (AMD EPYC)."]}